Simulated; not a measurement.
{"title": "the first reaction of Cl₂ near the Si–Si back bond of (*Ge)(*Si)(*SiCl)SiCl, on Si(100)-(2×1), with one Cl on each dimer atom", "sort": "an etchant's first reaction at a bond", "process": "chemical etching, by neutral molecules or atoms in a vacuum, with no ions, light or solvent", "equation": "the surface + Cl₂(g) → Cl (held as an anion, with a Bader charge of -0.6, near the surface but with no covalent bond to it) + Cl (on the site's own Si49 and its neighbour Si52), with the surface's Si49–Si52 parted", "notation": "A star marks an atom that is bound to the rest of the solid, a dot a dangling bond, and (g) one molecule or atom in the gas.", "surface": "Si(100)-(2×1), with one Cl on each dimer atom. Ge took the place of one of the Si atoms that bind the reacting atom to the solid.", "molecules": ["Cl₂, chlorine"], "method": {"slab": "The slab was cut from the bulk crystal, with 7 atomic layers and an H-capped back. The lowest 2 layers and their H are held. For this record DFT relaxed all but the 32 held atoms of the slab's 80 (GeSi₅₅H₁₆Cl₈), in a periodic cell of 10.87 by 10.87 Å at 90° (1.18 nm²) that is 27.5 Å high. The cell's sides and the held atoms' places were set beforehand, with our DFT code, another plane-wave PAW code.", "dft": "Plane-wave PAW DFT in VASP 6.6.1, with a cutoff of 500 eV, a 2×2 mesh of k-points shifted from Γ by 0.5 and 0.5 of a step, Gaussian smearing of 0.01 eV and a dipole correction. Each gas is one molecule in a box, at the same cutoff. The PAW datasets are VASP's Cl_h, Ge_GW, H_GW and Si, whose projectors are applied in real space on slabs. Structures were converged on r²SCAN+rVV10's own forces, to 0.03 eV/Å unless a doubt says otherwise, by our optimiser, in which a learned potential only chooses the next point. Each energy is then a single point from a fresh start, with its total moment held at a whole number. Where a closed shell on a slab had orbitals that polarise easily, or a narrow gap, a start with opposed moments was tried too, and a triplet if that won, if the gap was narrow or, in r²SCAN+rVV10, if one atom had filled and empty levels close together. A molecule with a small gap was tried at other total moments. Other methods began from r²SCAN+rVV10's moments, and on a slab kept an open shell's total. The lowest state is given, and that search can miss a lower one. The values in HSE06-D3(BJ), rev-vdW-DF2 and RPBE are such single points on r²SCAN+rVV10's structures, and not those methods' own minima or saddles. RPBE has no dispersion term, so can put a state that dispersion binds, as it does a large adsorbed molecule, far too high. Short launches in RPBE start each run, seed its spins, and print the charges of r²SCAN+rVV10's orbitals, which they then hold still. Their energies and forces, of which VASP can warn, aren't used. HSE06's exact exchange is on VASP's coarser grid (PRECFOCK = Fast), which by an estimate puts about 1% of such cases off by 0.02 to 0.05 eV, or over 10% of a small value.", "search": "Paths were searched with the potential PET-MAD (PET-MAD-S 1.6, learned from r²SCAN without spin), with D3(BJ) added. From 3 choices of reacting atoms it relaxed 106 poses with the bonds half made, tried to climb from 18 of them to saddles, and drove the bonds from 10 other starts, and found 12 paths, repeats included. The choices were of these sorts: end on; side on. 3 of the lowest paths were then tried in DFT. The record gives one that runs downhill from the gas if there is one, and otherwise the lowest, preferring those without side reactions. Each saddle has a negative curvature in DFT, and was followed down on both sides. A lower path, or another reaction altogether, may exist. Any barrier between the gas and the path's start wasn't searched for in DFT. Beside those counts, a second search from 36 new starts, with another learned potential, offered DFT no further path. Paths that begin after some other reaction were refused.", "clusters": "A value “on a cluster” is the slab's in HSE06-D3(BJ), plus the named method's less HSE06-D3(BJ)'s on H12Cl4GeSi8, which is cut from each structure around the reacting atoms, with H on its 12 cut bonds. A gas is its own cluster. Those runs are PySCF's, all-electron and scalar-relativistic (X2C), with density fitting and no counterpoise correction. The functionals are in x2c-TZVPPall with added diffuse functions, and the VV10 and rVV10 terms are evaluated on densities that were converged without them. Whatever the cluster leaves out, such as most of a molecule's binding by dispersion, stays the hybrid's. As a test of the cut, the change from r²SCAN+rVV10 to HSE06-D3(BJ) in the barrier differs by 0.02 eV between cluster and slab, or 3% of that value. In six steps of deposition, ωB97M-V's values on a cluster lay a mean 0.07 eV (6%) from its values on the whole slab in our DFT code, mostly binding more, and 0.19 eV (25%) for one adsorption.", "zero_point_terms": "They are harmonic, from the vibrations of 7 atoms at and around the reacting bonds, with all the others held. DFT's are from central differences of 0.03 Å, which soften the turning of an X–H, so that a free H₂'s or HF's reads up to about 200i cm⁻¹. "}, "known_errors": ["Where 17 saddles from the same search were set against experiments, mostly for small molecules on silicon and metals, r²SCAN+rVV10's energy from the gas was off by 0.38 eV on average (70% of their mean size), and too low in 16. Against seven measured activation energies of eliminations from silanes, halodisilanes and germanes in the gas, r²SCAN+rVV10 with zero-point terms was off by 0.18 eV on average (8%), and missed our mark on the changes between like reactions (0.28 eV off, or about 100% of their mean size). On those molecules ωB97M-V (7%) and CCSD(T) (5%) met our marks. The highest step of one atom's removal didn't predict the measured activation energies of eight whole etches of Si and SiO₂, and missed our mark. Three of those, all by halogens or their atoms, had a stage for which no path to a stable product was found, and the other five were off by 0.8 eV on average (about 80%). These checks, and any counts of repeated searches, are from calculations in our DFT code, another code. The quickest 26 of 28 steps that were searched afresh in both codes had the same sort of outcome, though in one a search found only a part of the path. Their r²SCAN+rVV10 barriers and other energies differed by a mean 0.018 eV (under 2%), and by at most 0.05 eV but for two reaction energies (0.13 and 0.28 eV), whose searches probably found different products. The other 2 weren't compared.", "In a random 44 steps with a whole barrier, a harder search from another seed moved that by a mean 0.04 eV (3%), and lowered no highest saddle by over 0.05 eV, but in two it found only a barrier 0.3 or 0.5 eV (5 or 48%) higher. Of eight with a partial or stray path, it lowered one by 1.05 eV (75% of those barriers' mean). Of 11 with no barrier, it gave a saddle in one. ", "Energies are electronic ones, extrapolated to no smearing, with no zero-point, thermal or entropy terms and no spin–orbit coupling. They hold for this slab and coverage, and the slab's size wasn't varied for this case.", "Only this bond was searched, so the etchant may react more easily at another. "], "doubts": ["Some of these results are doubtful; see the notes after them."], "reacting_bonds": {"mechanism_searched": "A search for the cleavage of just this bond found no path from the whole etchant and surface. So this one asked only for one Cl–Cl bond's parting beside it, and the equation tells what followed.", "how_the_search_began": "end on", "bonds_to_break": ["Cl81–Cl82"], "pairs_that_the_search_drew_together": ["Si49–Cl81"]}, "outcome": "One saddle was found on the path.", "values": [{"quantity": "barrier", "definition": "The energy of the saddle less that of the path's start.", "eV": {"r²SCAN+rVV10": 0.65, "HSE06-D3(BJ)": 0.82, "rev-vdW-DF2": 0.52, "RPBE": 1.17, "ωB97M-V on a cluster": 1.03}, "agreement": "The slab's 3 methods with dispersion span 0.30 eV, or 46% of r²SCAN+rVV10's value.", "zero_point_term_to_add_eV": {"r²SCAN+rVV10": -0.01}}, {"quantity": "saddle's energy from the gas", "definition": "The energy of the saddle less that of the reactants apart. It's negative where the saddle lies below the gas's level.", "eV": {"r²SCAN+rVV10": 0.46, "HSE06-D3(BJ)": 0.63, "rev-vdW-DF2": 0.34, "RPBE": 1.29, "ωB97M-V on a cluster": 0.87}, "agreement": "The slab's 3 methods with dispersion agree on the sign, and span 0.29 eV, or 63% of r²SCAN+rVV10's value. RPBE, without dispersion, has the same sign as r²SCAN+rVV10.", "zero_point_term_to_add_eV": {"r²SCAN+rVV10": 0.0}}, {"quantity": "reverse barrier", "definition": "The energy of the saddle less that of the path's end.", "eV": {"r²SCAN+rVV10": 0.71, "HSE06-D3(BJ)": 0.64, "rev-vdW-DF2": 0.56, "RPBE": 0.47, "ωB97M-V on a cluster": 0.76}, "agreement": "The slab's 3 methods with dispersion span 0.15 eV, or 21% of r²SCAN+rVV10's value.", "zero_point_term_to_add_eV": {"r²SCAN+rVV10": -0.03}}, {"quantity": "largest rise", "definition": "Each method's own largest rise from one state to a later one, between the reactants and the products, among the states that it calculated. In r²SCAN+rVV10 it's from the path's start to the saddle.", "eV": {"r²SCAN+rVV10": 0.65, "HSE06-D3(BJ)": 0.82, "rev-vdW-DF2": 0.52, "RPBE": 1.29, "ωB97M-V on a cluster": 1.03}, "agreement": "The slab's 3 methods with dispersion span 0.30 eV, or 46% of r²SCAN+rVV10's value.", "zero_point_term_to_add_eV": {"r²SCAN+rVV10": -0.01}}, {"quantity": "adsorption energy", "definition": "The energy of the path's start less that of the reactants apart. It's negative where the gas binds, before it reacts. Only places near the reacting sites were searched.", "eV": {"r²SCAN+rVV10": -0.18, "HSE06-D3(BJ)": -0.19, "rev-vdW-DF2": -0.18, "RPBE": 0.12, "ωB97M-V on a cluster": -0.16}, "agreement": "The slab's 3 methods with dispersion agree on the sign, and span 0.01 eV, or 6% of r²SCAN+rVV10's value. RPBE, without dispersion, has the opposite sign to r²SCAN+rVV10.", "zero_point_term_to_add_eV": {"r²SCAN+rVV10": 0.01}}, {"quantity": "reaction energy", "definition": "The energy of the path's end less that of the reactants apart. It's negative where the step releases energy. The product is the minimum in which this path ends, and may not be the lowest.", "eV": {"r²SCAN+rVV10": -0.25, "HSE06-D3(BJ)": -0.01, "rev-vdW-DF2": -0.22, "RPBE": 0.82, "ωB97M-V on a cluster": 0.11}, "agreement": "The slab's 3 methods with dispersion agree on the sign, and span 0.24 eV, or 96% of r²SCAN+rVV10's value. RPBE, without dispersion, has the opposite sign to r²SCAN+rVV10. ωB97M-V on a cluster has the opposite sign to r²SCAN+rVV10.", "zero_point_term_to_add_eV": {"r²SCAN+rVV10": 0.03}}], "rate_constants": {"about": "log₁₀ of rates in s⁻¹ over one saddle at one site, by harmonic transition-state theory. Each takes its method's energies, and r²SCAN+rVV10's quantum vibrations of the atoms that the zero-point terms cover, with those under 50 cm⁻¹ raised to that. The spread is that of the methods with dispersion. It isn't the whole error, since tunnelling, other paths, anharmonic motion and the other atoms' entropy are left out. None is given where a barrier is too low for the theory, or from a molecule that the method binds by under 3kT. They haven't been checked against measurements, and aren't rates of growth or etching.", "tables": [{"of": "From the gas over the saddle. It's for a free site and an ideal gas at 1 Torr, and holds while adsorbed molecules mostly desorb again. None is given where they would mostly fill the site.", "rates": [{"celsius": 25, "log10_per_second": {"r²SCAN+rVV10": -6.1, "HSE06-D3(BJ)": -8.9, "rev-vdW-DF2": -4.0, "RPBE": -20.1, "ωB97M-V on a cluster": -13.0}, "spread_in_decades": 9.0}, {"celsius": 250, "log10_per_second": {"r²SCAN+rVV10": -2.4, "HSE06-D3(BJ)": -4.1, "rev-vdW-DF2": -1.2, "RPBE": -10.4, "ωB97M-V on a cluster": -6.4}, "spread_in_decades": 5.2}, {"celsius": 600, "log10_per_second": {"r²SCAN+rVV10": -0.4, "HSE06-D3(BJ)": -1.3, "rev-vdW-DF2": 0.4, "RPBE": -5.1, "ωB97M-V on a cluster": -2.7}, "spread_in_decades": 3.1}]}, {"of": "From the path's start over the saddle. The molecule can desorb instead, so this doesn't rank gases by how readily they react.", "rates": [{"celsius": 25, "log10_per_second": {"r²SCAN+rVV10": 0.8, "HSE06-D3(BJ)": -2.1, "rev-vdW-DF2": 3.0, "RPBE": null, "ωB97M-V on a cluster": -5.7}, "spread_in_decades": 8.7}, {"celsius": 250, "log10_per_second": {"r²SCAN+rVV10": 5.5, "HSE06-D3(BJ)": 3.8, "rev-vdW-DF2": 6.7, "RPBE": null, "ωB97M-V on a cluster": 1.8}, "spread_in_decades": 4.9}]}, {"of": "Backwards from the path's end over the saddle.", "rates": [{"celsius": 25, "log10_per_second": {"r²SCAN+rVV10": 0.9, "HSE06-D3(BJ)": 2.1, "rev-vdW-DF2": 3.4, "RPBE": 5.0, "ωB97M-V on a cluster": 0.0}, "spread_in_decades": 3.4}, {"celsius": 250, "log10_per_second": {"r²SCAN+rVV10": 6.0, "HSE06-D3(BJ)": 6.7, "rev-vdW-DF2": 7.4, "RPBE": 8.3, "ωB97M-V on a cluster": 5.5}, "spread_in_decades": 1.9}, {"celsius": 600, "log10_per_second": {"r²SCAN+rVV10": 8.7, "HSE06-D3(BJ)": 9.1, "rev-vdW-DF2": 9.6, "RPBE": 10.1, "ωB97M-V on a cluster": 8.4}, "spread_in_decades": 1.2}]}]}, "states": {"about": "All of these are r²SCAN+rVV10's, unless a key names another method. An atom's number is its place in the cell, and a bonded neighbour is any atom within about 1.3 times the sum of the covalent radii, which at a saddle can be a mere contact. Energies count from the surface before the step, with any arriving gas far away. An imaginary wavenumber is from DFT's curvature along a direction that the optimiser's model gave, so its size is roughly a lower limit. A slab's gap and edges are those of the whole thin slab at its k-points, surface states and underside included, so they aren't the material's own. Those points omit Γ, so they can overstate even the slab's gap, and serve only to compare states. Where a molecule has no bound empty level, its LUMO is a state of its box. The dipole is the whole cell's, and is positive where its positive end is on top. Bader's charges are left out where their basins were doubtful, and on a slab with covalent bonds between like atoms, where their signs can mislead. Hirshfeld's are on another scale, and are usually several times smaller. ", "in_order": [{"state": "the surface before the step", "is": "a minimum", "bonded_neighbours_Å": {"Si49": "Cl73 2.06, Si41 2.35, Si52 2.42, Ge48 2.39"}, "hirshfeld_charges_e": {"Si49": 0.1}, "gap_eV": {"r²SCAN+rVV10": 1.51, "HSE06-D3(BJ)": 1.95}, "band_edges_from_the_vacuum_eV": {"r²SCAN+rVV10": {"highest_filled": -6.19, "lowest_empty": -4.68}, "HSE06-D3(BJ)": {"highest_filled": -6.51, "lowest_empty": -4.56}}, "dipole_e_Å": -0.64}, {"state": "the arriving gas", "is": "a molecule of Cl₂", "lengths_Å": {"Cl81–Cl82": 1.99}, "bonded_neighbours_Å": {"Cl81": "Cl82 1.99", "Cl82": "Cl81 1.99"}, "hirshfeld_charges_e": {"Cl81": 0.0, "Cl82": 0.0}, "homo_lumo_gap_eV": {"r²SCAN+rVV10": 3.5, "HSE06-D3(BJ)": 4.8}}, {"state": "the path's start", "is": "a minimum", "energy_eV": -0.18, "lengths_Å": {"Cl81–Cl82": 1.99, "Si49–Cl81": 4.52}, "bonded_neighbours_Å": {"Si49": "Cl73 2.07, Si41 2.35, Si52 2.42, Ge48 2.40", "Cl81": "Cl82 1.99", "Cl82": "Cl81 1.99"}, "hirshfeld_charges_e": {"Si49": 0.1, "Cl81": -0.01, "Cl82": -0.01}, "gap_eV": {"r²SCAN+rVV10": 1.51, "HSE06-D3(BJ)": 1.95}, "dipole_e_Å": -0.69}, {"state": "the saddle", "is": "a saddle", "energy_eV": 0.46, "lengths_Å": {"Cl81–Cl82": 2.12, "Si49–Cl81": 2.72}, "bonded_neighbours_Å": {"Si49": "Cl73 2.06, Cl81 2.72, Si41 2.37, Ge48 2.40", "Cl81": "Cl82 2.12, Si52 2.71, Si49 2.72", "Cl82": "Cl81 2.12"}, "hirshfeld_charges_e": {"Si49": 0.12, "Cl81": 0.03, "Cl82": -0.07}, "gap_eV": {"r²SCAN+rVV10": 1.17, "HSE06-D3(BJ)": 1.7}, "dipole_e_Å": -0.73, "other_bonds_since_the_reactants": "Si52–Cl81 formed"}, {"state": "the path's end", "is": "a minimum", "energy_eV": -0.25, "lengths_Å": {"Cl81–Cl82": 2.61, "Si49–Cl81": 2.27}, "bonded_neighbours_Å": {"Si49": "Cl73 2.03, Cl81 2.27, Si41 2.33, Ge48 2.37", "Cl81": "Si52 2.20, Si49 2.27", "Cl82": "none"}, "hirshfeld_charges_e": {"Si49": 0.15, "Cl81": 0.11, "Cl82": -0.46}, "gap_eV": {"r²SCAN+rVV10": 0.83, "HSE06-D3(BJ)": 1.23}, "dipole_e_Å": -1.42, "other_bonds_since_the_reactants": "Si52–Cl81 formed, and Si49–Si52 parted"}]}, "structures": {"about": "Positions in Å of the reacting groups and the atoms that hold them, with the vacuum along +z. The minima and saddles are r²SCAN+rVV10's. The slab is periodic in its plane, so two bonded atoms may be printed a cell apart.", "the path's start": "Si41 4.15 6.73 13.72; Ge48 1.41 4.02 13.76; Si49 3.27 4.94 14.96; Si52 4.96 3.21 14.93; Cl73 2.80 5.48 16.90; Cl81 2.77 3.22 19.11; Cl82 2.59 1.67 20.36", "the saddle": "Si41 4.19 6.71 13.68; Ge48 1.41 4.01 13.80; Si49 3.19 5.05 15.04; Si52 5.04 3.15 15.00; Cl73 2.49 6.25 16.56; Cl81 3.25 3.20 17.03; Cl82 2.66 2.58 18.97", "the path's end": "Si41 4.18 6.77 13.67; Ge48 1.38 3.99 13.71; Si49 2.96 5.26 14.94; Si52 5.33 2.82 14.89; Cl73 2.03 6.25 16.46; Cl81 4.17 3.97 16.36; Cl82 4.96 2.98 18.65"}, "notes_on_the_results": {"doubts": ["By the path's end, Si49–Si52 parted too. The search didn't ask for that, and the energies include it."]}, "run_times": ["search for the step's paths with the learned potential PET-MAD and D3(BJ), 2 runs (82 atoms): 1,368 to 5,630 s each on 16 vCPUs (AMD EPYC).", "starts for a second search with the learned potential PET-MAD and D3(BJ), 2 runs (82 atoms): 184 to 277 s each on 8 vCPUs (AMD EPYC).", "searches for saddles and their ends with a learned potential, and not DFT, 2 runs (82 atoms): 23 to 98 s each on one shared H100.", "search for the lowest product with the learned potential PET-MAD and D3(BJ) (82 atoms): 156 s on 16 vCPUs (Intel Xeon).", "single points of a molecule or a capped cluster in HSE06-D3(BJ), ωB97M-V, r²SCAN+rVV10, in a triple-zeta basis, in PySCF, 4 runs (23 to 25 atoms): 207 to 332 s each on 16 vCPUs (AMD EPYC, Intel Xeon).", "single points of a molecule or a capped cluster in HSE06-D3(BJ), ωB97M-V, r²SCAN+rVV10, in a triple-zeta basis, in PySCF (2 atoms): 11 s on 8 vCPUs (Intel Xeon).", "search for open lines to the bond with the learned potential PET-MAD and D3(BJ) (82 atoms): 290 s on 16 vCPUs (AMD EPYC).", "search for an intact product with the learned potential PET-MAD and D3(BJ) (82 atoms): 193 s on 16 vCPUs (Intel Xeon)."]}